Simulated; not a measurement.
{"formula": "YIr3Ge2", "space_group": "P6/mmm", "property": "electric field gradients and quadrupole couplings", "method": {"name": "r²SCAN", "program": "dft", "known_error": "These runs use's own PAW data, which differ from the ground state's."}, "notes": ["The gradients are for atoms at rest. Vzz is the tensor's principal value of largest size. A coupling is the size of eQVzz/h, for the isotope's tabulated quadrupole moment Q (Stone, IAEA, INDC(NDS)-0833, 2021).", "Spin–orbit coupling is left out, which can move the gradients at and beside Ir. In our tests it moved some heavy elements' by next to nothing, and Bi's in Bi₂Se₃ by over half."], "caution": "Some of these results are doubtful; see the notes after them.", "structure": {"cell": {"a": 5.578, "c": 3.795}, "sites": [["Y", "1a", 0, 0, 0], ["Ir", "3g", 0.5, 0, 0.5], ["Ge", "2c", "1/3", "2/3", 0]], "relaxed_in": "r²SCAN", "starting_structure": "a calculated one from the Alexandria database"}, "values": {"sites": {"Y": {"Vzz_1e21_V_per_m2": 0.75, "asymmetry": 0.0}, "Ir": {"Vzz_1e21_V_per_m2": 11.7, "asymmetry": 0.65, "Vzz_axis": "along c", "isotope": "191Ir", "quadrupole_coupling_size_MHz": 231, "highest_NQR_line_MHz": 124}, "Ge": {"Vzz_1e21_V_per_m2": -9.04, "asymmetry": 0.0, "isotope": "73Ge", "quadrupole_coupling_size_MHz": 42.9, "highest_NQR_line_MHz": 7.14}}}, "ground_state": {"method": "r²SCAN", "program": "dft", "energy_above_hull_meV_per_atom": 68, "magnetic_order": "none"}, "notes_on_the_results": {"notes": ["By Löwdin's projections in the DFT code, Ir's d orbitals hold 8.12 electrons, and dxy + dx²−y² − (dxz + dyz)/2 − dz² is −0.05, with z along the axis of Vzz. These counts move charge from anions to cations, so they compare only between sites with like neighbours, and to about 0.03 electron. A positive imbalance makes Vzz more positive, but uneven p orbitals, which aren't counted, often outweigh it.", "The gradient at Ir is less sure than the known error says.", "At Y and Ge, a coarser mesh of k-points may change the gradient by up to a quarter, or by 0.04 × 10²¹ V/m² where it is small."]}, "run_times": {"this_property": ["r²SCAN single point with electric field gradients (6 atoms, 4,950 k-points): 31 s on 4 vCPUs (Intel Xeon).", "r²SCAN single point with electric field gradients on a coarser k-mesh as a check (6 atoms, 2,448 k-points): 58 s on 4 vCPUs (Intel Xeon).", "r²SCAN single point (6 atoms, 1,053 k-points): 23 s on 4 vCPUs (Intel Xeon).", "Together these used 7.5 vCPU-minutes."]}}